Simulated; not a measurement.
{"formula": "Ir2AuSn4", "space_group": "R-3m", "property": "electric field gradients and quadrupole couplings", "method": {"name": "r²SCAN", "program": "dft", "known_error": "These runs use's own PAW data, which differ from the ground state's."}, "notes": ["The gradients are for atoms at rest. Vzz is the tensor's principal value of largest size. A coupling is the size of eQVzz/h, for the isotope's tabulated quadrupole moment Q (Stone, IAEA, INDC(NDS)-0833, 2021). A site's number counts its element's sites in the structure's order.", "Spin–orbit coupling is left out, which can move the gradients at and beside Ir, Au and Sn. In our tests it moved some heavy elements' by next to nothing, and Bi's in Bi₂Se₃ by over half."], "caution": "Some of these results are doubtful; see the notes after them.", "structure": {"cell": {"a": 4.284, "c": 28.07}, "sites": [["Ir", "6c", 0, 0, 0.0986], ["Au", "3a", 0, 0, 0], ["Sn", "6c", 0, 0, 0.1985], ["Sn", "6c", 0, 0, 0.388]], "relaxed_in": "r²SCAN", "starting_structure": "a calculated one from the Alexandria database"}, "values": {"sites": {"Ir": {"Vzz_1e21_V_per_m2": -9.52, "asymmetry": 0.0, "isotope": "191Ir", "quadrupole_coupling_size_MHz": 188, "highest_NQR_line_MHz": 93.9}, "Au": {"Vzz_1e21_V_per_m2": -32.4, "asymmetry": 0.0, "Vzz_axis": "along c (towards a neighbouring Ir)", "isotope": "197Au", "quadrupole_coupling_size_MHz": 429, "highest_NQR_line_MHz": 214}, "Sn1": {"Vzz_1e21_V_per_m2": 0.52, "asymmetry": 0.0}, "Sn2": {"Vzz_1e21_V_per_m2": 12.1, "asymmetry": 0.0}}}, "ground_state": {"method": "r²SCAN", "program": "dft", "energy_above_hull_meV_per_atom": 9, "magnetic_order": "none"}, "notes_on_the_results": {"notes": ["By Löwdin's projections in the DFT code, Au's d orbitals hold 9.60 electrons, and dxy + dx²−y² − (dxz + dyz)/2 − dz² is +0.03, with z along the axis of Vzz. These counts move charge from anions to cations, so they compare only between sites with like neighbours, and to about 0.03 electron. A positive imbalance makes Vzz more positive, but uneven p orbitals, which aren't counted, often outweigh it.", "The gradient at Au is less sure than the known error says. Those of linear gold(I) were 11 to 38% too small, and those of square-planar gold(III) up to 1.9 mm/s off, most of all where the measured one is near zero.", "The gradient at Ir is less sure than the known error says.", "At Ir, Sn1 and Sn2, a coarser mesh of k-points may change the gradient by up to a quarter, or by 0.04 × 10²¹ V/m² where it is small."]}, "run_times": {"this_property": ["r²SCAN single point with electric field gradients (7 atoms, 3,200 k-points): 57 s on 4 vCPUs (Intel Xeon).", "r²SCAN single point with electric field gradients on a coarser k-mesh as a check (7 atoms, 1,350 k-points): 46 s on 4 vCPUs (Intel Xeon).", "r²SCAN single point (7 atoms, 722 k-points): 21 s on 4 vCPUs (AMD EPYC).", "Together these used 8.3 vCPU-minutes."]}}